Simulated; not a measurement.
{"formula": "Sr4ZnFe3O12", "space_group": "Im-3m", "property": "magnetic ordering temperature, exchange couplings and magnons", "method": {"name": "r²SCAN linear response, with a classical Monte Carlo", "program": "The DFT code and UppASD 6.0.2"}, "notes": ["The spins are turned slightly, with all the electrons free to relax, and the energy is mapped on E = −Σ J e·e over pairs of unit vectors, so a positive J favours parallel spins.", "The response leaves out the U with which the crystal was relaxed.", "The Curie–Weiss temperature is much rougher than an ordering temperature, and can have the wrong sign where couplings compete.", "A coupling's neighbours are the number of such pairs that an atom of its first site has, on average.", "An element's sites are numbered as they come in the structure.", "The remaining notes are on the crystal's structure and ground state.", "r²SCAN+U can choose the wrong magnetic order, or give one to a crystal that really has none."], "caution": "Some of these results are doubtful; see the notes after them.", "structure": {"cell": {"a": 7.712}, "sites": [["Sr", "8c", 0.25, 0.25, 0.25], ["Zn", "2a", 0, 0, 0], ["Fe", "6b", 0, 0.5, 0.5], ["O", "12d", 0.25, 0, 0.5], ["O", "12e", 0.2631, 0, 0]], "relaxed_in": "r²SCAN+U (U = 2.5 eV on Fe)", "starting_structure": "a calculated one from the Alexandria database"}, "values": {"curie_temperature_K": 430, "mean_field_temperature_K": 615, "curie_weiss_temperature_K": 615, "model_keeps_the_order": true, "magnon_bandwidth_meV": 173, "spin_wave_stiffness_meV_Å2": 348, "exchange_stiffness_pJ_per_m": 6.3, "mean_spins_with_what_they_induce_μB": {"Fe": 3.47}, "chief_couplings": [{"pair": "Fe–Fe", "distance_Å": 3.86, "neighbours": 4, "J_meV": 36.2}, {"pair": "Fe–Fe", "distance_Å": 5.45, "neighbours": 8, "J_meV": -2.0}, {"pair": "Fe–Fe", "distance_Å": 7.71, "neighbours": 4, "J_meV": 6.3}, {"pair": "Fe–Fe", "distance_Å": 7.71, "neighbours": 2, "J_meV": -0.1}]}, "ground_state": {"method": "r²SCAN+U", "program": "dft", "energy_above_hull_meV_per_atom": 31, "magnetic_order": "ferromagnetic"}, "notes_on_the_results": {"notes": ["An oxide or a halide without a gap is often a false metal, whose couplings can be far from the real crystal's.", "In this calculation it is a metal. The moments on O1 (0.11 μB) and O2 (0.14 μB) count as induced, and not as spins. Induced moments are by Hirshfeld's partitioning.", "All of one atom's couplings add up to: Fe +159 meV. The model fades them out between 12 and 24 Å, and each sum is of the faded ones, though the chief couplings are given whole.", "In the model this order is stable against every small turn, so no spiral, canting or other order lies lower.", "The magnons are from linear spin-wave theory without anisotropy. The higher magnons would be broadened by the electrons' spin flips.", "The response is on a k-mesh of 512 points, with a smearing of 0.1 eV.", "A metal's distant couplings converge slowly. In our test on 142 metals of up to 16 atoms, by the force theorem, a k-mesh 1.5 times as fine, with the couplings faded out by 36 Å, changed the mean-field temperature by a median 1%. It changed those stiffnesses and magnon speeds that we would give as values by a median 3%, and one in ten by over 14%, and it reversed the order's stability against small turns in 9 of the metals.", "The remaining notes are on the crystal's structure and ground state.", "The crystal comes out as a metal with its U, which suits insulators: a U favours moments, and an order of charges or orbitals that would open a gap can be missed."]}, "run_times": {"this_property": ["r²SCAN single point (20 atoms, 4×4×4 k-mesh, spin-polarised, light settings): 16 s on 4 vCPUs (AMD EPYC).", "r²SCAN single point with exchange couplings (20 atoms, 8×8×8 k-mesh, spin-polarised): 11 min on 4 vCPUs (Intel Xeon).", "UppASD, classical Heisenberg Monte Carlo temperature scan with the model's ground state and spin waves (3 spins and 1,149 couplings per cell, supercells of some thousands of spins): 4.1 min on 2 vCPUs (AMD EPYC).", "Together these used 52 vCPU-minutes."]}}